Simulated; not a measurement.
{"formula": "ZnCoI4", "space_group": "I4_1/a", "property": "Bader charges", "method": {"name": "r²SCAN+U+rVV10 (U = 2.3 eV on Co), with Bader's analysis of the density", "program": "our DFT code", "known_error": "In our tests on over 100 crystals, our DFT code's and VASP's mean charges of an element differed by 0.01 e in the median, and by about 0.3 e at most, in perchlorates, where our DFT code's match a calculation with all the electrons."}, "notes": ["A Bader charge is not an oxidation state: in a salt it's usually smaller, and in an alloy it also counts how the atoms share the space.", "Our own script averages the atoms' charges, and gives any maximum of the density on a bond between two like atoms of a non-metal or metalloid to those atoms.", "The values leave out spin–orbit coupling.", "The remaining notes are on the crystal's structure and ground state.", "In our tests on five chlorides and bromides, the gap in r²SCAN with a U was up to 1.5 eV too narrow.", "r²SCAN+U+rVV10 can choose the wrong magnetic order, or give one to a crystal that really has none."], "values": {"mean_charges_e": {"Zn": 0.81, "Co": 0.89, "I": -0.43}, "mean_basin_volumes_Å3": {"Zn": 15.6, "Co": 15.4, "I": 45.8}}, "structure": {"origin_choice": 2, "cell": {"a": 5.865, "c": 24.92}, "sites": [["Zn", "4a", 0, 0.25, 0.125], ["Co", "4b", 0, 0.25, 0.625], ["I", "16f", 0.2495, 0.0004, 0.5608]], "relaxed_in": "r²SCAN+U+rVV10 (U = 2.3 eV on Co)", "starting_structure": "a calculated one from the Alexandria database"}, "ground_state": {"method": "r²SCAN+U+rVV10", "program": "our DFT code", "energy_above_hull_meV_per_atom": 5, "magnetic_order": "antiferromagnetic"}, "run_times": {"this_property": ["Our DFT code, r²SCAN+U+rVV10 single point with Bader charges (24 atoms, 100 k-points, spin-polarised): 11 min on 16 vCPUs (Intel Xeon)."]}}